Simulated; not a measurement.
{"formula": "V3Ge", "space_group": "Pm-3n", "property": "the elastic constants, and the bulk, shear and Young's moduli", "method": {"name": "small strains, starting from the crystal as relaxed in revTPSS", "program": "VASP 6.6.1", "run_in": "revTPSS", "as_run": ["VASP strained the relaxed crystal, in revTPSS."], "in_general": "The cell is strained slightly along each independent direction, its atoms are relaxed, and the elastic constants are read from the stresses, in the ground state's own method and magnetic order. The moduli are Hill's means for a dense polycrystal at 0 K. They say how a perfect crystal gives at first, and nothing of when it yields or breaks. Our DFT code, VASP or ABINIT gives the forces and stresses, and our own scripts fit the constants to them. Outside our DFT code they also relax the atoms, and they correct VASP's stress for its cutoff."}, "notes": ["VASP strained the relaxed crystal, in revTPSS."], "structure": {"cell": {"a": 4.714}, "sites": [["V", "6c", 0.25, 0, 0.5], ["Ge", "2a", 0, 0, 0]], "relaxed_in": "revTPSS", "starting_structure": "a measured one from the Crystallography Open Database"}, "values": {"bulk_modulus_in_GPa": 203, "shear_modulus_in_GPa": 58, "Young's_modulus_in_GPa": 158}, "notes_on_the_results": {"notes": ["Elastic constants in GPa (atoms relaxed under strains of about 2%): C₁₁ = 281, C₁₂ = 164, C₄₄ = 57.5.", "A polycrystal, by Hill's mean: bulk modulus 203 GPa, shear modulus 57.8 GPa, Young's modulus 158 GPa, Poisson's ratio 0.37."]}, "run_times": {"this_calculation": ["The learned potential PET-OMat, finite-difference Hessian to precondition DFT's relaxation, 2 runs (8 atoms): 12 to 13 s each on 4 vCPUs (AMD EPYC).", "VASP, revTPSS relaxation in a fixed cell for the elastic constants, 2 runs (8 atoms, 14×14×14 k-mesh): 25 min (4 steps) and 30 min (5 steps) on 32 vCPUs.", "Together these used 29 vCPU-hours."]}}